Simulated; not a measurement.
{"formula": "Al2O3", "crystal": "Al2O3", "space_group": "R-3c", "property": "how much a point defect lowers the lattice thermal conductivity", "of": {"defect": "P between the atoms", "charge": 3, "unpaired_electrons": 0, "masses_amu": {"P": 31.0}, "1e20_per_cm3_as_percent_of_the_atoms": 0.085}, "series": ["Defects between the atoms in Al2O3, at a charge of +3, as scatterers of heat", "P between the atoms in Al2O3, at each charge, as a scatterer of heat", "P between the atoms in different crystals, at a charge of +3, as a scatterer of heat"], "method": {"programs": "VASP 6.6.1 for the forces, phono3py 4.13 for three-phonon scattering and the Boltzmann equation, FourPhonon 1.3 for four-phonon scattering, and our own scripts for the sum over the three lowest branches, isotope scattering (by Tamura's formula), relaxations, force constants and T-matrix", "steps": ["The defect's spin and starting structure were taken from a separate search of ours in VASP, among several structures.", "It was relaxed in r²SCAN in supercells of 80 and 160 sites, and from r²SCAN's structure in HSE06 and in PBEsol in 80, each at that method's own lattice constants, in a uniform background charge. Its distances and stretching constants are given for the large supercell in r²SCAN, and for the small one in the other two.", "In each of those, force constants were calculated for the guest and its first neighbours, and for any far-moved or spin-bearing atoms and their neighbours, by moves of ±0.02 Å, with symmetry used for equivalent atoms. In r²SCAN's small supercell that was done for the nearest 21 atoms, out to about the second neighbours, and every method takes the outer ones' part from there. In r²SCAN's large supercell it was also done for 18 atoms at the ends of the bonds beyond those that the strain weakens most, and every method takes their part from there. HSE06 and PBEsol take the change from the small supercell to the large one from r²SCAN. Further out, to about 8 Å, the change in the force constants comes from the defect's strain and the pure crystal's third-order constants.", "Each phonon's rate of scattering is the T-matrix's, which holds to all orders for one defect in an endless crystal (after Mingo and others, 2010). It's averaged over the defect's orientations, multiplied by the concentration, and added to the phonon's other rates. A rate that is given for a frequency is a weighted mean over the phonons within about 12% of it, each scaled to it as the fourth power (or within about 20% and as the square, for the pure crystal's). So near a sharp resonance it can be far from the rate at that very frequency. Mass and bonds interfere, so their separate parts don't add up to the whole. A resonance here is a frequency at which one scattering channel's phase shift rises through an odd multiple of π/2, where that channel scatters as strongly as it can. It may be sharp or very broad, and is counted only if the shift goes on by at least 0.1π before it falls back. The shifts are found with the crystal's spectrum smoothed over about 0.2% of its highest frequency, so a resonance that needs a sharper feature of that spectrum, such as a flat band's edge, isn't counted. In 200 tests on coarser grids of frequencies and wavevectors, 96% gave the same result within 3%. In the others the lowest resonance moved by up to 60%, or was found on only one grid.", "The pure crystal was relaxed in each method, at 0 K and with no thermal expansion. HSE06's was relaxed in r²SCAN with the hybrid's change in the forces and stress added, as found in a supercell of 80 atoms.", "Its harmonic force constants come from moving each atom by ±0.02 Å, in r²SCAN in a supercell of 160 atoms. HSE06's and PBEsol's are those, plus the method's own difference from r²SCAN in 80 atoms. Each supercell has one k-point, away from Γ, and a cutoff of 420 eV. The dipoles' long-range part has VASP's Born charges in PBEsol, and the electronic permittivity in r²SCAN from our DFT code. It's multiplied by 1.01 in HSE06 and 0.92 in PBEsol, as fitted to their distant force constants.", "Its third- and fourth-order constants were fitted to the forces in small, randomly shaken supercells, in r²SCAN and in PBEsol. HSE06 has no fit of its own. It takes r²SCAN's, with the third order multiplied by 0.99, the ratio of the two methods' cubic forces in one shaken supercell.", "The conductivity is the lattice's alone, with three-phonon, four-phonon and natural isotope scattering, and is a mean over directions unless one is named. Relaxation times were summed over a mesh of 2,535 wavevectors, except in the three lowest branches, which our own script summed over 6,000 distinct ones that crowd towards Γ. There the three- and four-phonon rates are interpolated, with the three-phonon ones near Γ calculated on meshes two and four times as fine. For longer waves than were calculated, both are taken to fall as the square of the frequency. What the full solution of the Boltzmann equation adds to the relaxation times' result was taken from a mesh of 441 wavevectors, and the tunnelling between branches was added."], "known_error": "This method missed our pass mark against measurements at 300 K. For 11 impurities that give few free carriers, r²SCAN's added thermal resistivity is typically off by a factor of 1.6, either way, where the mark was 1.5. The worst three are off by 2.5 to 3, and the conductivity itself typically by 22%. Of 21 pairs of their samples that differ clearly, 15 are in the right order. A twelfth impurity gave no result. No oxide or interstitial is in that check. It's much worse for dopants that give free carriers. For five in Si, 3C-SiC and GaN, the measured added resistivity is typically four times r²SCAN's, and can be far more, probably because the carriers' own scattering is left out. So these values aren't those of a crystal with that many free carriers. The change in the force constants is cut off beyond the nearest atoms, in every method alike. Against r²SCAN's own forces for a frozen sound wave, on ten dopants, that put the bonds' part of the scattering off by about 10% in the middle of the acoustic band, and by a typical factor of 1.5 (2.7 at worst) at the lowest frequencies tested, either way. Against published calculations of 12 defects, r²SCAN's added resistivity is within 40% for nine. For three shallow dopants it's about two to four times smaller than theirs, which we haven't explained."}, "results": {"r²SCAN": {"mean_conductivity_at_300_K_without_free_carriers_W_per_m_K": {"pure": 38.8, "1e17 per cm³": 38.8, "1e18 per cm³": 38.6, "1e19 per cm³": 36.5, "1e20 per cm³": 26.6, "1e21 per cm³": 13.3}, "defects_per_cm3_that_lower_it_by": {"a tenth": 1.8e+19, "half": 3.1e+20}, "with_1e20_defects_per_cm3": {"fall_at_300_K_percent": 32, "added_thermal_resistivity_at_300_K_m_K_per_kW": 12, "conductivity_at_300_K_with_part_of_the_scattering_W_per_m_K": {"the change of the bonds alone, as if the guest had no mass": 26.9}, "other_conductivities_W_per_m_K": {"across c, at 300 K": {"pure": 38.9, "with_defects": 26.7}, "along c, at 300 K": {"pure": 38.7, "with_defects": 26.2}, "at 200 K": {"pure": 76.0, "with_defects": 43.5}, "at 400 K": {"pure": 26.5, "with_defects": 20.0}, "at 600 K": {"pure": 16.7, "with_defects": 14.0}, "with boundaries that limit free paths to 20 nm, at 300 K": {"pure": 13.3, "with_defects": 9.43}, "with boundaries that limit free paths to 100 nm, at 300 K": {"pure": 22.5, "with_defects": 14.4}, "with boundaries that limit free paths to 1000 nm, at 300 K": {"pure": 32.2, "with_defects": 20.7}}, "below_which_half_of_the_heat_is_carried_by_relaxation_times_at_300_K": {"frequency_THz": {"pure": 5.1}, "free_path_nm": {"pure": 53}}, "mean_scattering_rates_of_phonons_at_300_K_per_ns": {"2 THz": {"by_the_defects": 1.8, "by_their_bonds_alone": 1.6, "in_the_pure_crystal": 33}, "3 THz": {"by_the_defects": 9.9, "by_their_bonds_alone": 9.0, "in_the_pure_crystal": 75}, "4 THz": {"by_the_defects": 45, "by_their_bonds_alone": 40, "in_the_pure_crystal": 130}, "6 THz": {"by_the_defects": 410, "by_their_bonds_alone": 360, "in_the_pure_crystal": 260}, "8 THz": {"by_the_defects": 330, "by_their_bonds_alone": 320, "in_the_pure_crystal": 360}, "12 THz": {"by_the_defects": 290, "by_their_bonds_alone": 290, "in_the_pure_crystal": 350}}}, "lowest_resonance": {"frequency_THz": 5.9}, "the_guest's_neighbours": [{"to": "3 O", "distance_Å": 1.59, "stretching_constant_eV_per_Å2": 24.9}, {"to": "1 Al", "distance_Å": 2.22, "stretching_constant_eV_per_Å2": 16.5}], "principal_stiffnesses_against_moving_that_atom_alone_eV_per_Å2": {"P": [46.9, 47.7, 47.7]}}, "HSE06": {"mean_conductivity_at_300_K_without_free_carriers_W_per_m_K": {"pure": 36.7, "1e17 per cm³": 36.7, "1e18 per cm³": 36.4, "1e19 per cm³": 34.6, "1e20 per cm³": 25.4, "1e21 per cm³": 12.8}, "defects_per_cm3_that_lower_it_by": {"a tenth": 1.9e+19, "half": 3.3e+20}, "with_1e20_defects_per_cm3": {"fall_at_300_K_percent": 31, "added_thermal_resistivity_at_300_K_m_K_per_kW": 12, "conductivity_at_300_K_with_part_of_the_scattering_W_per_m_K": {"the change of the bonds alone, as if the guest had no mass": 25.7}, "other_conductivities_W_per_m_K": {"across c, at 300 K": {"pure": 36.7, "with_defects": 25.6}, "along c, at 300 K": {"pure": 36.6, "with_defects": 25.1}, "at 200 K": {"pure": 71.3, "with_defects": 41.4}, "at 400 K": {"pure": 25.2, "with_defects": 19.2}, "at 600 K": {"pure": 15.9, "with_defects": 13.4}, "with boundaries that limit free paths to 20 nm, at 300 K": {"pure": 12.9, "with_defects": 9.22}, "with boundaries that limit free paths to 100 nm, at 300 K": {"pure": 21.5, "with_defects": 14.0}, "with boundaries that limit free paths to 1000 nm, at 300 K": {"pure": 30.5, "with_defects": 20.0}}, "below_which_half_of_the_heat_is_carried_by_relaxation_times_at_300_K": {"frequency_THz": {"pure": 5.1}, "free_path_nm": {"pure": 51}}, "mean_scattering_rates_of_phonons_at_300_K_per_ns": {"2 THz": {"by_the_defects": 1.9, "by_their_bonds_alone": 1.8, "in_the_pure_crystal": 35}, "3 THz": {"by_the_defects": 11, "by_their_bonds_alone": 9.8, "in_the_pure_crystal": 80}, "4 THz": {"by_the_defects": 49, "by_their_bonds_alone": 44, "in_the_pure_crystal": 140}, "6 THz": {"by_the_defects": 420, "by_their_bonds_alone": 370, "in_the_pure_crystal": 280}, "8 THz": {"by_the_defects": 330, "by_their_bonds_alone": 320, "in_the_pure_crystal": 380}, "12 THz": {"by_the_defects": 290, "by_their_bonds_alone": 290, "in_the_pure_crystal": 380}}}, "lowest_resonance": {"frequency_THz": 5.9}, "the_guest's_neighbours": [{"to": "3 O", "distance_Å": 1.59, "stretching_constant_eV_per_Å2": 25.8}, {"to": "1 Al", "distance_Å": 2.22, "stretching_constant_eV_per_Å2": 16.3}], "principal_stiffnesses_against_moving_that_atom_alone_eV_per_Å2": {"P": [47.7, 49.3, 49.3]}}, "PBEsol": {"mean_conductivity_at_300_K_without_free_carriers_W_per_m_K": {"pure": 35.9, "1e17 per cm³": 35.9, "1e18 per cm³": 35.7, "1e19 per cm³": 33.9, "1e20 per cm³": 24.9, "1e21 per cm³": 12.6}, "defects_per_cm3_that_lower_it_by": {"a tenth": 1.9e+19, "half": 3.3e+20}, "with_1e20_defects_per_cm3": {"fall_at_300_K_percent": 31, "added_thermal_resistivity_at_300_K_m_K_per_kW": 12, "conductivity_at_300_K_with_part_of_the_scattering_W_per_m_K": {"the change of the bonds alone, as if the guest had no mass": 25.2}, "other_conductivities_W_per_m_K": {"across c, at 300 K": {"pure": 36.1, "with_defects": 25.2}, "along c, at 300 K": {"pure": 35.5, "with_defects": 24.3}, "at 200 K": {"pure": 69.5, "with_defects": 40.6}, "at 400 K": {"pure": 24.7, "with_defects": 18.8}, "at 600 K": {"pure": 15.6, "with_defects": 13.1}, "with boundaries that limit free paths to 20 nm, at 300 K": {"pure": 12.7, "with_defects": 9.06}, "with boundaries that limit free paths to 100 nm, at 300 K": {"pure": 21.2, "with_defects": 13.7}, "with boundaries that limit free paths to 1000 nm, at 300 K": {"pure": 29.9, "with_defects": 19.6}}, "below_which_half_of_the_heat_is_carried_by_relaxation_times_at_300_K": {"frequency_THz": {"pure": 5.0}, "free_path_nm": {"pure": 49}}, "mean_scattering_rates_of_phonons_at_300_K_per_ns": {"2 THz": {"by_the_defects": 1.9, "by_their_bonds_alone": 1.8, "in_the_pure_crystal": 36}, "3 THz": {"by_the_defects": 11, "by_their_bonds_alone": 9.9, "in_the_pure_crystal": 81}, "4 THz": {"by_the_defects": 51, "by_their_bonds_alone": 46, "in_the_pure_crystal": 140}, "6 THz": {"by_the_defects": 420, "by_their_bonds_alone": 370, "in_the_pure_crystal": 280}, "8 THz": {"by_the_defects": 320, "by_their_bonds_alone": 310, "in_the_pure_crystal": 360}, "12 THz": {"by_the_defects": 280, "by_their_bonds_alone": 290, "in_the_pure_crystal": 380}}}, "lowest_resonance": {"frequency_THz": 5.8}, "the_guest's_neighbours": [{"to": "3 O", "distance_Å": 1.61, "stretching_constant_eV_per_Å2": 22.7}, {"to": "1 Al", "distance_Å": 2.24, "stretching_constant_eV_per_Å2": 14.9}], "principal_stiffnesses_against_moving_that_atom_alone_eV_per_Å2": {"P": [43.0, 43.6, 43.6]}}}, "agreement": "At 300 K, 1e20 of these defects per cm³ lower the mean conductivity by 32% in r²SCAN, 31% in HSE06 and 31% in PBEsol. So the methods agree closely on the added resistivity, whose largest value is 1.04 times the smallest. The lowest resonance is at 5.9 THz in r²SCAN, 5.9 THz in HSE06 and 5.8 THz in PBEsol.", "structure": {"host": {"cell_in_Å": {"r²SCAN": {"a": 4.754, "c": 12.98}, "HSE06": {"a": 4.751, "c": 12.973}, "PBEsol": {"a": 4.773, "c": 13.008}}, "sites_in_r²SCAN": [["Al", "12c", 0.0, 0.0, 0.1482], ["O", "18e", 0.3063, 0.0, 0.25]], "starting_structure": "a measured one from the Crystallography Open Database"}, "the_guest's_place_in_r²SCAN_as_fractions_of_the_cell": [0.0, 0.0, 0.214], "nearby_atoms_in_r²SCAN_in_Å_from_the_guest_with_x_along_a_and_y_in_the_plane_of_a_and_b": [["P", 0.0, 0.0, 0.0], ["O", -0.69, -1.32, 0.57], ["O", 1.48, 0.06, 0.57], ["O", -0.8, 1.25, 0.57], ["Al", 0.0, 0.0, -2.22], ["O", 0.99, 1.5, -1.81], ["O", -1.79, 0.11, -1.81], ["O", 0.8, -1.6, -1.81], ["Al", 2.42, 1.42, -0.42], ["Al", -2.43, 1.39, -0.42], ["Al", 0.02, -2.8, -0.42], ["Al", 0.01, 2.74, 1.37], ["Al", 2.37, -1.38, 1.37], ["Al", -2.38, -1.36, 1.37]]}, "notes": {"on all the methods": ["These values are for this defect alone, spread at random, with no clusters or precipitates. The higher concentrations may be far more than the crystal can dissolve.", "A charged defect comes with free carriers or with other defects that balance its charge, and their own scattering is left out, as is any heat that carriers conduct. For a shallow dopant, the free carriers can scatter more than the dopant does.", "The charge's pull on the ions is included only within the supercell. In 16 tests in r²SCAN, carrying it on to 11 Å by Coulomb's law typically raised the added resistivity by about 10% (from −4 to +21%), so it's probably a little low here, unless other charges screen that pull. The rates at the lowest frequencies typically rose by half, and at most nearly threefold, while some others fell. In 56 more tests it moved the lowest resonance by over 10% in about a tenth, and at most by a factor of two.", "Spin–orbit coupling is left out.", "In r²SCAN, the added resistivity at 1e20 per cm³ changes by 0.3% without the finest mesh of wavevectors, by relaxation times, and by 0.59% if the second neighbours' own force constants come from the strain alone.", "One of the pure crystal's shear moduli can be found from its long waves in two ways, which elasticity requires to agree. As speeds of sound, they differ by 7% in r²SCAN, probably from errors in the supercell's most distant force constants. ", "The pure crystal's own force constants and scattering rates were calculated once beforehand, in 304 core-hours, which the runs below leave out.", "VASP prints its BRMIX warning once in a charged cell's first, rough run, since that starts from neutral atoms' density. That one is harmless."]}, "run_times": ["r²SCAN relaxation in VASP, 2 runs (81 to 161 atoms): 442 to 1,081 s each on 16 vCPUs (AMD EPYC, Intel Xeon).", "r²SCAN force constants in VASP, 8 runs (81 to 161 atoms): 843 to 2,274 s each on 16 vCPUs (AMD EPYC, Intel Xeon).", "the change in the force constants, and the supercell's stability, 10 runs: 2 to 3 s each on 4 vCPUs (AMD EPYC, Intel Xeon).", "the T-matrix, and the Boltzmann equation in phono3py, 3 runs: 343 to 435 s each on 16 vCPUs (AMD EPYC, Intel Xeon).", "the scattering's phase shifts, for any resonances, 3 runs: 168 to 181 s each on 16 vCPUs (AMD EPYC).", "HSE06 relaxation in VASP (81 atoms): 895 s on 16 vCPUs (Intel Xeon).", "HSE06 force constants in VASP, 3 runs (81 atoms): 1,039 to 3,579 s each on 16 vCPUs (AMD EPYC, Intel Xeon).", "PBEsol relaxation in VASP (81 atoms): 169 s on 16 vCPUs (Intel Xeon).", "PBEsol force constants in VASP (81 atoms): 994 s on 16 vCPUs (AMD EPYC)."]}